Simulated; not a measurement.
{"formula": "Na2BaMnF6", "space_group": "R3", "property": "refractive index and optical absorption", "method": {"name": "r²SCAN+U by independent particles, moved to HSE06's gap, without excitons, local fields, phonons or spin–orbit coupling", "program": "dft", "known_error": "We have no test on magnets, and in our tests on 54 other crystals with direct gaps over 1.2 eV, it missed the refractive index measured below the gap by 3% on average."}, "notes": ["In a magnet one shift for all transitions is crude, and those within an ion's own shell, which colour many such crystals, are missing.", "The onsets share the error of HSE06's gap. We have no test on such salts of divalent manganese, and in our tests on ten ionic halides without moments, to which it gave 4 to 6 eV, HSE06 was 1.1 to 2.6 eV narrower than the measured band gap.", "The remaining notes are on the crystal's structure and ground state.", "In our tests on five chlorides and bromides, the gap in r²SCAN with a U was up to 1.5 eV too narrow. We have tested no fluoride, whose gap may be several eV too narrow.", "r²SCAN+U can choose the wrong magnetic order, or give one to a crystal that really has none."], "caution": "The crystal's structure or ground state is in some doubt; see the notes after the results.", "structure": {"cell": {"a": 5.818, "c": 15.333}, "sites": [["Na", "3a", 0, 0, 0], ["Na", "3a", 0, 0, 0.4871], ["Ba", "3a", 0, 0, 0.2186], ["Mn", "3a", 0, 0, 0.6954], ["F", "9b", 0.0191, 0.6811, 0.7562], ["F", "9b", 0.0361, 0.4334, 0.2652]], "relaxed_in": "r²SCAN+U (U = 1.7 eV on Mn)", "starting_structure": "a calculated one from the Alexandria database"}, "values": {"refractive_index_at_long_wavelengths": 1.45, "electronic_permittivity": 2.1, "refractive_index_at_589_nm": 1.46, "refractive_index_at_589_nm_by_polarisation": {"across c": 1.46, "along c": 1.45}, "birefringence_at_long_wavelengths": 0.009, "birefringence_at_589_nm": 0.009, "abbe_number": 79, "onset_of_direct_absorption_at_1_per_μm_eV": 6.54, "onset_above_band_gap_eV": 1.36, "onset_of_direct_absorption_at_10_per_μm_eV": 8.69, "direct_absorption_at_589_nm_per_μm": 0, "efficiency_of_an_ideal_solar_cell_0.5_μm_thick_by_direct_absorption_percent": 0.0}, "ground_state": {"method": "r²SCAN+U", "program": "dft", "energy_above_hull_meV_per_atom": 61, "magnetic_order": "ferromagnetic", "kind_of_order_is_decided_in_this_method": false}, "notes_on_the_results": {"notes": ["Every transition is moved up by 1.11 eV, which makes the least direct gap 5.23 eV, as in HSE06. The band gap in HSE06 is 5.18 eV, and without phonons nothing is absorbed between the two.", "The transition across r²SCAN+U's least direct gap, at Γ, is weak: its Kane energy 2|p|²/m is 0.07 eV, as a mean over polarisations (0.10 across c and 0.00 along c). That is summed over the 2 transitions within about 0.03 eV of the lowest. The first transition at that point whose mean Kane energy is 1 eV or more lies 2.81 eV higher.", "Direct absorption that is under 1 per μm, but can still matter in a thick piece, begins at the least direct gap of 5.23 eV.", "Some polarisation reaches 1 per μm at 6.48 eV, and at 6.69 eV all of them do, a spread of 0.22 eV. By axis, it is first reached at 6.48 eV across c and 6.69 eV along c.", "Up to 12 eV, the mean ε₂, smoothed by 0.1 eV, has a peak of 2.1 at 10.8 eV.", "The remaining notes are on the crystal's structure and ground state.", "The magnetic order is undecided, since the lowest states are too close to rank with confidence.", "The gap depends on the order: in r²SCAN+U and on the same k-points, another state, with opposed spins and no net moment, has a gap that is 0.20 eV wider."]}, "run_times": {"this_property": ["HSE06 single point with band energies (10 atoms, 50 k-points, bands at 3 k-points, spin-polarised): 1.7 min on 16 vCPUs (Intel Xeon).", "r²SCAN+U single point with independent-particle optics (10 atoms, 400 k-points, 87 bands, k·p interpolation between the k-points, spin-polarised): 66 s on 16 vCPUs (Intel Xeon).", "r²SCAN+U single point with independent-particle optics (10 atoms, 400 k-points, 1 k-point for the optics, 29 empty bands, spin-polarised): 38 s on 16 vCPUs (Intel Xeon).", "Together these used 54 vCPU-minutes."]}}